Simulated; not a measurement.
{"subject": "SiGe with Mn on 1.56% of the Si sites (3.7×10²⁰ cm⁻³)", "series": ["Dopants on 1.56% of the Si sites of SiGe (3.7×10²⁰ cm⁻³)", "Mn on Si in SiGe"], "host": {"name": "SiGe", "space_group": "F-43m", "conventional_vectors_ang": {"a": [5.547, 0.0, 0.0], "b": [0.0, 5.547, 0.0], "c": [0.0, 0.0, 5.547]}, "about": "Its lattice was relaxed beforehand in our DFT code, with r²SCAN. It's an ordered model of an alloy whose real crystals are usually disordered.", "conduction_edge_at": "0.83 of the way from Γ to X", "valence_edge_at": "Γ"}, "cell": {"about": "One neutral dopant in a periodic cell with the undoped lattice, so the dopants form an ordered array, all of them substitutional, with no pairs, clusters or compensating defects. It doesn't show whether so much can be dissolved, or how much of it would be active in a real sample. In particular, one neutral dopant can't form a negative DX centre by taking another's electron.", "formula": "Ge64Si63Mn", "nearest_dopants_apart_ang": 15.7, "vectors_ang": [[0.0, 11.094, 11.094], [11.094, 0.0, 11.094], [11.094, 11.094, 0.0]]}, "structure": {"method": "r²SCAN in VASP 6.6.1 (our patched build), on a k-mesh of 3×3×3, through Γ, with our own optimiser. PBEsol first relaxed 7 starts with no symmetry in a cell of 64 atoms: the dopant on its site, with its neighbours moved out or in, with a bond broken in either of two ways, and shaken. r²SCAN then relaxed the lowest few there, each with the symmetry that it nearly had, and the best once more with no symmetry and a bond stretched. The lowest, and up to three others that might be lower at this concentration, were then relaxed in this cell. A form with less symmetry is taken only if it's lower by about 0.03 eV. In r²SCAN, a dopant whose valence differs from the replaced atom's began with a moment, and unless one is given lost it, or was lower without it. A hybrid's own relaxation, which wasn't run, might trap a carrier that this leaves free.", "known_error": "The search can miss a lower form for a dopant with two or more spare electrons. ", "site": "Si site, beside 4 Ge", "point_group": "-43m", "keeps_the_site's_symmetry": true, "dopant's_move_ang": 0.0, "bonds_ang": ["Ge 2.451", "Ge 2.451", "Ge 2.451", "Ge 2.451"], "moment_bohr_magnetons": 3.02, "the_replaced_atom's_bonds_ang": ["Ge 2.402", "Ge 2.402", "Ge 2.402", "Ge 2.402"], "atoms_near_the_dopant_ang": ["Mn 0.000 0.000 0.000", "Ge 1.415 -1.415 1.415", "Ge 1.415 1.415 -1.415", "Ge -1.415 -1.415 -1.415", "Ge -1.415 1.415 1.415", "Si 2.777 2.777 -0.004", "Si -2.777 -2.777 -0.004", "Si 2.777 -0.004 2.777", "Si 0.004 -2.777 2.777", "Si -2.777 -0.004 -2.777", "Si 0.004 2.777 -2.777", "Si -0.004 2.777 2.777", "Si -2.777 0.004 2.777", "Si -2.777 2.777 0.004", "Si -0.004 -2.777 -2.777", "Si 2.777 0.004 -2.777", "Si 2.777 -2.777 0.004"]}, "lattice_strain": {"method": "r²SCAN in VASP 6.6.1 (our patched build): the doped cell's stress, less the undoped cell's and corrected for the plane waves' cutoff and the forces left on its atoms, over the host's stiffness. This is the strain that would free the cell, to first order, averaged over the dopant's orientations. It includes the free carriers' own effect. The bands below are at the undoped lattice, and the gap's further change is the undoped host's under this strain, in r²SCAN.", "known_error": "Against measured lattices, for 17 dopants in Si, Ge, diamond, GaAs, GaSb and two oxides, the median error in the strain over the dopants' density was 0.25 Å³, or 9%, with every sign right, which passed our check. In those oxides, Nb's in SrTiO₃ was 1% too large, and Sn's in In₂O₃ 37% too small. It has no layered host.", "mean_linear_strain_percent": 0.05, "linear_strain_over_the_dopants'_density_ang3": 1.37, "gap's_further_change_eV": 0.002}, "bands": {"method": "Each method is a self-consistent run in VASP 6.6.1 (our patched build) on the structure above, with a Gaussian smearing of 0.08 eV and no spin–orbit coupling. Our own script unfolds its orbitals by projecting them on the host's Bloch states. A doped cell's band edge is where most of the weight of the host's edge state has gone, so the dopant's own states may lie in the gap beyond it. Where the dopant splits degenerate states, an edge or valley is the mean of those that fold onto one k-point of the cell. Changes are from the same cell with no dopant, and an edge's own shift is against the mean potential at the cores of the host's atoms beyond the dopant's neighbours. A share on an atom is that of the weight within all the atoms' spheres. Carriers count as free where over half of their orbital (or 35%, if that gives a whole number of them) lies on the host's few states nearest the edge, or nearly all on its nearest dozen, and the edge itself holds some. Two filled orbitals that share one such state evenly count as one. The plane waves reach 430 eV, with the PAW files Ge_GW, Mn_pv and Si_GW. The array folds host states near the conduction edge onto each other, and the dopant's self-consistent potential mixes them. The scattering potential is the root-mean-square matrix element between those that first become nearly level, about 0.04 eV from the edge and 0.57 Å⁻¹ apart, times the cell's volume. Where a second band is nearly level at the same wavevector, the mean includes the element with it too, which may be zero by symmetry. In the Born approximation the rate of scattering between them goes as its square. It isn't a mobility, and says nothing of scattering between other states. It's left out where the dopant mixes them strongly with further levels. Levels are from the doped cell's valence edge, and their ranges are over the k-points that were run. The dopant's own are the states with over a quarter of their weight on it, within the energies that were looked at. For these levels, an edge that isn't well defined is taken as the undoped cell's, aligned by the potential at the cores, or, in a cell with no free carriers or partly filled band, as its lowest empty level, if that is higher.", "known_error": "Which of a dopant's carriers are bound, and its own levels, weren't checked against measurements, and one dopant in a cell can't be a mixture of charge states. Mo on 6.25% of In₂O₃'s In sites has no free electrons here in HSE06, though measured Mo-doped films have 2 to 5×10²⁰ cm⁻³. In our tests on F in ZnO and Al in Si, a cutoff of 620 eV with finer grids moved the meta-GGAs' change of gap, Fermi level and mass by at most 1%. For Al in 54 atoms of Si, a finer k-mesh moved HSE06's by 3%, 1% and under 1%. The array's shape matters. For 147 dopants in two shapes of cell, scaled to one concentration, r²SCAN's change of gap differed by a median of 0.012 eV (28% of it), and for one in ten by over 0.04 eV, or more than its own size. ", "r²SCAN, a meta-GGA": {"k_mesh": "3×3×3, through Γ", "spin": "It was started with a moment, and the array's moments are all parallel. An edge's level is the two spins' mean.", "outcome": "The dopant mixes so strongly with the host's valence band that its holes are neither clearly free nor clearly bound, so they are given no number, Fermi level or mass.", "moment_bohr_magnetons": {"cell": 3.02, "in_the_dopant's_sphere": 3.71, "in_its_neighbours'": -0.41}, "undoped_gap_eV": 0.773, "conduction_edge": {"shift_eV": 0.028, "weight_kept_percent": 96, "on_the_dopant_percent": 3.3, "minority_spin_over_majority_eV": -0.032}, "valence_edge": {"note": "It isn't well defined, since the dopant spreads its weight over levels that lie well apart.", "split_in_the_majority_spin_between": [{"shift_eV": -0.189, "weight_percent": 63}, {"shift_eV": 0.511, "weight_percent": 35}]}, "gap_between_the_cell's_filled_and_empty_bands_at_the_k_points_run_eV": -0.397, "next_valleys": [{"band": "conduction", "at": "L", "from_the_edge_when_undoped_eV": 0.421, "change_eV": 0.001}], "impurity_bands_in_the_gap": [{"spin": "majority", "mean_eV": 0.32, "range_eV": [0.11, 0.51], "filled_percent": 3, "on_the_dopant_percent": 19, "on_its_neighbours_percent": 29, "can_hold_electrons": 2}], "dopant's_own_levels": [{"shell": "d", "lies": "in the conduction band", "spin": "minority", "mean_eV": 1.56, "range_eV": [1.05, 1.94], "filled_percent": 0, "on_the_dopant_percent": 42}], "energies_looked_at_eV": [-0.9, 2.5], "notes": ["The cell's own gap is negative, as its filled and empty bands overlap."]}, "TASK, a meta-GGA made for band gaps": {"k_mesh": "3×3×3, through Γ", "spin": "It was started with a moment, and the array's moments are all parallel. An edge's level is the two spins' mean.", "outcome": "The dopant mixes so strongly with the host's valence band that its holes are neither clearly free nor clearly bound, so they are given no number, Fermi level or mass.", "moment_bohr_magnetons": {"cell": 3.09, "in_the_dopant's_sphere": 3.98, "in_its_neighbours'": -0.5}, "undoped_gap_eV": 1.106, "conduction_edge": {"shift_eV": 0.033, "weight_kept_percent": 97, "on_the_dopant_percent": 1.6, "minority_spin_over_majority_eV": -0.02}, "valence_edge": {"note": "It isn't well defined, since the dopant spreads its weight over levels that lie well apart.", "split_in_the_majority_spin_between": [{"shift_eV": -0.244, "weight_percent": 54}, {"shift_eV": 0.463, "weight_percent": 44}]}, "next_valleys": [{"band": "conduction", "at": "L", "from_the_edge_when_undoped_eV": 0.541, "change_eV": -0.005}], "impurity_bands_in_the_gap": [{"spin": "majority", "mean_eV": 0.26, "range_eV": [0.05, 0.46], "filled_percent": 4, "on_the_dopant_percent": 17, "on_its_neighbours_percent": 29, "can_hold_electrons": 2}], "dopant's_own_levels": [{"shell": "d", "lies": "in the conduction band", "spin": "minority", "mean_eV": 2.22, "range_eV": [1.77, 2.85], "filled_percent": 0, "on_the_dopant_percent": 37}], "energies_looked_at_eV": [-1.0, 2.9]}, "LAK, a meta-GGA made for gaps and bonding": {"k_mesh": "3×3×3, through Γ", "spin": "It was started with a moment, and the array's moments are all parallel. An edge's level is the two spins' mean.", "outcome": "It gives no free carriers.", "moment_bohr_magnetons": {"cell": 3.0, "in_the_dopant's_sphere": 3.75, "in_its_neighbours'": -0.49}, "undoped_gap_eV": 1.111, "conduction_edge": {"shift_eV": 0.022, "weight_kept_percent": 94, "on_the_dopant_percent": 4.2, "minority_spin_over_majority_eV": -0.037}, "valence_edge": {"note": "It isn't well defined, since the dopant spreads its weight over levels that lie well apart.", "split_in_the_majority_spin_between": [{"shift_eV": -0.167, "weight_percent": 69}, {"shift_eV": 0.611, "weight_percent": 29}]}, "gap_between_the_cell's_filled_and_empty_bands_at_the_k_points_run_eV": -0.353, "next_valleys": [{"band": "conduction", "at": "L", "from_the_edge_when_undoped_eV": 0.451, "change_eV": -0.004}], "conduction_band_at_the_level_that_one_electron_for_each_dopant_would_reach": {"slope_over_the_undoped_band's": 0.98, "at_each_pair_of_k_points": [0.98, 0.98], "with_only_the_seven_nearest_put_down_to_the_array": 0.97, "with_the_array's_own_slowing": 0.96, "weight_kept_percent": 94, "on_the_dopant_percent": 5.8, "mostly_in_its_shell": "d", "on_the_replaced_atom_when_undoped_percent": 0.7}, "scattering_potential_for_electrons_eV_ang3": 32.0, "impurity_bands_in_the_gap": [{"spin": "majority", "mean_eV": 0.08, "range_eV": [-0.1, 0.61], "filled_percent": 95, "on_the_dopant_percent": 26, "on_its_neighbours_percent": 33, "can_hold_electrons": 1}, {"spin": "majority", "mean_eV": 0.44, "range_eV": [0.26, 0.61], "filled_percent": 3, "on_the_dopant_percent": 21, "on_its_neighbours_percent": 31, "can_hold_electrons": 2}], "dopant's_own_levels": [{"shell": "d", "lies": "in the gap", "spin": "majority", "mean_eV": 0.06, "range_eV": [0.04, 0.08], "filled_percent": 98, "on_the_dopant_percent": 26}, {"shell": "d", "lies": "in the conduction band", "spin": "minority", "mean_eV": 1.82, "range_eV": [1.36, 2.23], "filled_percent": 0, "on_the_dopant_percent": 44}], "energies_looked_at_eV": [-0.9, 2.8], "notes": ["The cell's own gap is negative, as its filled and empty bands overlap."]}, "no_result": {"HSE06": "It wasn't run in this cell."}}, "run_times": ["PBEsol relaxation of a doped cell in VASP, 7 runs (64 atoms): 481 to 2,027 s each on 8 vCPUs (AMD EPYC, Intel Xeon).", "r²SCAN relaxation of a doped cell in VASP, 2 runs (64 atoms): 1,298 to 1,955 s each on 16 vCPUs (Intel Xeon).", "r²SCAN relaxation of a doped cell in VASP, 2 runs (64 to 128 atoms): 2,232 to 2,444 s each on 32 vCPUs (AMD EPYC).", "r²SCAN bands of the doped cell in VASP (128 atoms): 3,481 s on 32 vCPUs (Intel Xeon).", "r²SCAN bands of the undoped cell in VASP (128 atoms): 1,605 s on 32 vCPUs (Intel Xeon).", "TASK bands of the doped cell in VASP (128 atoms): 2,905 s on 32 vCPUs (Intel Xeon).", "TASK bands of the undoped cell in VASP (128 atoms): 1,565 s on 32 vCPUs (AMD EPYC).", "LAK bands of the doped cell in VASP (128 atoms): 2,844 s on 32 vCPUs (AMD EPYC).", "LAK bands of the undoped cell in VASP (128 atoms): 786 s on 32 vCPUs (Intel Xeon).", "r²SCAN stress of the doped cell in VASP (128 atoms): 3,052 s on 32 vCPUs (Intel Xeon).", "r²SCAN stress of the undoped cell in VASP (128 atoms): 1,525 s on 32 vCPUs (AMD EPYC)."]}